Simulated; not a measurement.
{"reaction": "[Lu(OtBu)3]2 → 2 Lu(OtBu)3", "what": "Splitting the dimer of tris(tert-butoxo)lutetium, in the gas", "ligands": {"OtBu": "tert-butoxo"}, "about": "Each species is calculated as one uncharged molecule in vacuum, in its lowest form found, whatever its form in a real solid, liquid or vapour. Molecules are chosen to fill series, and some have never been made.", "series": ["Splitting the dimer of M(OtBu)3, in the gas", "Splitting the dimer of LuZ3, in the gas"], "method": {"program": "The DFT code, in Gaussian basis sets, with all electrons and scalar relativity (X2C).", "structures": "Shapes, conformers and spins were searched with the learned potential OrbMol-v2. The lowest few of each spin were then relaxed in PBE0-D3(BJ), which also gave the harmonic vibrations. That used x2c-TZVPPall on C and H, and the energies' basis on other atoms.", "energies": "Single points on those structures, each with a search for lower electronic states, in x2c-TZVPPall (quadruple zeta from K on) with added diffuse functions, and with no counterpoise correction. Open shells are unrestricted, and so is a singlet where that lowers it. Each species has the spin that is lowest in ωB97M-V, which is the main method. ωB97M(2) is a double hybrid.", "thermal_terms": "An ideal gas at 1 bar, of rigid rotors with PBE0-D3(BJ)'s unscaled harmonic vibrations. The entropy of modes under about 100 cm⁻¹ is damped by Grimme's formula. Only one conformer counts, so entropies and free energies of floppy molecules are rough. All the methods share these terms, and the spin–orbit shift.", "charges_and_bond_orders": "Intrinsic charges and spin populations come from the DFT code's own form of intrinsic atomic orbitals, and bond orders are Wiberg–Mayer indices in similar orbitals.", "spin_orbit_coupling": "Its shift is that of self-consistent two-component PBE0, in a triple-zeta basis with spin–orbit core potentials on heavy atoms. A light degenerate radical has its first-order lowering instead, and a free F, Cl or Br atom has its hydride's shift plus that lowering (an atom's from the DFT code's built-in PBE atom)."}, "check_against_measurements": "This reaction counts as unchecked, as the check had too few cases like it. On 20 measured enthalpies of splitting dimers (halides of Li, Na, K, Al, Ga, In, Sn and Fe, and Al2Me6), ωB97M-V is off by a mean of 5 kJ/mol (3.1%), and passes the marks that were set beforehand.", "check_of_the_search": "Of 139 random reactions that were searched again, with 2.5 times the effort and other random starts, 0 of 263 species and 2 of 32 saddles came out over 4 kJ/mol lower. The largest fall in a barrier was 41 kJ/mol (13%). The reaction enthalpies moved by a mean of 0.1 kJ/mol (0.04%). That leaves out 1 whose repeat hadn't ended.", "products_less_reactants": {"enthalpy_at_298_K_kJ_per_mol": {"ωB97M-V": 333.6, "PBE0-D3(BJ)": 324.0, "r²SCAN-D4": 329.7, "ωB97M(2)": 334.0}, "agreement": "The 4 values agree on its sign. They span 10 kJ/mol, or 3% of ωB97M-V's.", "its_parts_kJ_per_mol": {"ωB97M-V electronic energy": 339.0, "spin–orbit shift": -0.5, "PBE0-D3(BJ) zero-point energy": -4.5, "heating to 298 K": -0.4}, "PBE0-D3(BJ)_entropy_at_298_K_J_per_mol_K": 273, "ωB97M-V_Gibbs_energy_at_1_bar_kJ_per_mol": {"298 K": 252, "500 K": 194, "700 K": 136}, "D3(BJ)_dispersion's_part_of_PBE0's_value_kJ_per_mol": 61.9}, "ceilings_on_the_rate": {"method": "A rough ceiling, as no path was searched: the equilibrium constant, times the rate at which the two products would rejoin if every collision of hard spheres 5 Å across did so, and at most kT/h. A barrier to rejoining, a change of spin or the need to line up makes the real rate lower, perhaps by powers of ten. It's the forward rate alone, in the high-pressure limit, so a small molecule at a reactor's pressure can be far slower, and a surface far faster. The rates aren't checked against measurements, and an error of 10 kJ/mol changes one 8-fold at 300 °C. The methods share their entropies, whose error can be tenfold too, and isn't in the spread.", "200 °C": {"log10_of_the_rate_per_s": {"ωB97M-V": -13.1, "PBE0-D3(BJ)": -12.1, "r²SCAN-D4": -12.7, "ωB97M(2)": -13.2}, "spread_across_methods_in_powers_of_ten": 1.1, "in_ωB97M-V": {"set_by": "the products' parting", "ΔH_kJ_per_mol": 331, "log10_of_the_prefactor_of_exp(−ΔH/RT)_per_s": 23.4}}, "300 °C": {"log10_of_the_rate_per_s": {"ωB97M-V": -6.7, "PBE0-D3(BJ)": -5.8, "r²SCAN-D4": -6.3, "ωB97M(2)": -6.7}, "spread_across_methods_in_powers_of_ten": 0.9, "in_ωB97M-V": {"set_by": "the products' parting", "ΔH_kJ_per_mol": 329, "log10_of_the_prefactor_of_exp(−ΔH/RT)_per_s": 23.4}}, "400 °C": {"log10_of_the_rate_per_s": {"ωB97M-V": -2.1, "PBE0-D3(BJ)": -1.4, "r²SCAN-D4": -1.8, "ωB97M(2)": -2.2}, "spread_across_methods_in_powers_of_ten": 0.8, "in_ωB97M-V": {"set_by": "the products' parting", "ΔH_kJ_per_mol": 328, "log10_of_the_prefactor_of_exp(−ΔH/RT)_per_s": 23.3}}}, "species": [{"species": "[Lu(OtBu)3]2", "name": "tris(tert-butoxo)lutetium dimer", "formula": "C24H54Lu2O6", "spin": "singlet", "starts_relaxed": {"by the learned potential": 96, "by DFT, until clearly higher": 4}, "in_PBE0-D3(BJ)": {"bonds_to_the_centre": [{"ligand": "OtBu", "count": 4, "distances_Å": {"Lu–O": 1.995}, "bond_order": 0.92, "relaxed_force_constant_N_per_m": 302, "ligand's_intrinsic_charge_e": -0.43}, {"ligand": "OtBu", "count": 1, "binds": "bridging", "distances_Å": {"Lu–O": [2.175, 2.178]}, "sum_of_those_bonds'_orders": 1.02, "ligand's_intrinsic_charge_e": -0.36}, {"ligand": "OtBu", "count": 1, "binds": "bridging", "distances_Å": {"Lu–O": [2.173, 2.197]}, "sum_of_those_bonds'_orders": 1.0, "ligand's_intrinsic_charge_e": -0.35}], "angles_degrees": {"O–Lu–O": [78, 111, 112, 113, 118, 119]}, "distance_between_the_centres_Å": 3.385, "bond_order_between_the_centres": 0.02, "centre's_charge_e": {"intrinsic": 1.21, "Bader": 2.2}, "dipole_moment_D": 0.48, "highest_filled_level_eV": -6.94, "orbital_gap_eV": 6.38, "zero_point_energy_kJ_per_mol": 1971.5, "entropy_at_298_K_J_per_mol_K": 1134, "strongest_harmonic_infrared_bands_[cm⁻¹,km/mol]": [[1060, 505], [1243, 742], [1258, 535], [3122, 359], [3127, 480]], "atoms_Å": "Lu 0.000 0.000 0.000; C -3.960 0.747 0.981; C -2.677 1.356 1.539; C -2.586 2.828 1.149; C -2.653 1.215 3.057; O -1.586 0.674 1.006; H -4.848 1.241 1.381; H -3.976 0.841 -0.107; H -4.010 -0.314 1.236; H -1.661 3.261 1.537; H -2.578 2.927 0.062; H -3.427 3.402 1.543; H -1.730 1.641 3.457; H -3.497 1.728 3.522; H -2.692 0.160 3.336; C 0.995 -0.901 3.657; C 1.977 -0.562 2.545; C 2.200 0.940 2.461; C 3.297 -1.290 2.753; O 1.425 -0.999 1.305; H 1.377 -0.581 4.628; H 0.040 -0.403 3.480; H 0.821 -1.978 3.691; H 2.856 1.184 1.623; H 1.246 1.461 2.324; H 2.649 1.326 3.377; H 3.132 -2.371 2.829; H 3.783 -0.977 3.679; H 3.978 -1.095 1.923; C 1.831 1.355 -3.460; C 1.559 2.088 -2.149; C 2.879 2.489 -1.497; C 0.705 3.325 -2.407; O 0.874 1.234 -1.290; H 2.428 0.460 -3.269; H 0.889 1.050 -3.920; H 2.371 1.985 -4.169; H 2.687 3.000 -0.551; H 3.477 1.598 -1.292; H 3.460 3.155 -2.138; H 0.490 3.832 -1.465; H -0.244 3.034 -2.861; H 1.207 4.028 -3.075; Lu 1.586 -2.965 0.383; C 4.408 -2.048 -2.430; C 4.369 -3.263 -1.509; C 5.585 -3.260 -0.588; C 4.345 -4.545 -2.335; O 3.215 -3.204 -0.733; H 5.303 -2.044 -3.057; H 4.397 -1.130 -1.838; H 3.531 -2.044 -3.080; H 5.541 -4.114 0.091; H 5.597 -2.346 0.011; H 6.518 -3.312 -1.153; H 4.291 -5.413 -1.674; H 5.237 -4.639 -2.958; H 3.468 -4.554 -2.986; C -1.726 -1.302 -2.244; C -0.764 -2.439 -1.921; C 0.196 -2.662 -3.079; C -1.532 -3.710 -1.595; O -0.014 -2.057 -0.772; H -2.351 -1.535 -3.107; H -1.172 -0.388 -2.494; H -2.392 -1.107 -1.397; H 0.913 -3.451 -2.838; H 0.757 -1.749 -3.285; H -0.340 -2.953 -3.984; H -2.192 -3.546 -0.741; H -2.136 -4.035 -2.444; H -0.845 -4.520 -1.340; C -0.342 -6.354 1.800; C 0.852 -5.595 2.371; C 2.100 -6.471 2.321; C 0.564 -5.179 3.810; O 1.066 -4.451 1.606; H -0.140 -6.646 0.767; H -1.228 -5.716 1.810; H -0.558 -7.257 2.376; H 2.958 -5.922 2.716; H 2.321 -6.749 1.288; H 1.976 -7.384 2.907; H 1.412 -4.624 4.216; H -0.317 -4.534 3.843; H 0.382 -6.045 4.451"}}, {"species": "Lu(OtBu)3", "name": "tris(tert-butoxo)lutetium", "formula": "C12H27LuO3", "spin": "singlet", "starts_relaxed": {"by the learned potential": 48, "by DFT, until clearly higher": 1}, "in_PBE0-D3(BJ)": {"bonds_to_the_centre": [{"ligand": "OtBu", "count": 3, "distances_Å": {"Lu–O": 1.989}, "bond_order": 0.92, "relaxed_force_constant_N_per_m": 322, "ligand's_intrinsic_charge_e": -0.45}], "angles_degrees": {"O–Lu–O": [120]}, "centre's_charge_e": {"intrinsic": 1.33, "Bader": 2.22}, "dipole_moment_D": 0.17, "highest_filled_level_eV": -7.01, "orbital_gap_eV": 5.5, "zero_point_energy_kJ_per_mol": 983.5, "entropy_at_298_K_J_per_mol_K": 704, "strongest_harmonic_infrared_bands_[cm⁻¹,km/mol]": [[1059, 735], [1240, 878], [3041, 200], [3125, 282], [3129, 263]], "atoms_Å": "Lu 0.000 0.000 0.000; C 3.914 -1.191 0.630; C 3.383 0.103 0.024; C 3.874 0.251 -1.413; C 3.838 1.297 0.855; O 1.988 0.065 0.021; H 5.006 -1.203 0.655; H 3.544 -1.305 1.651; H 3.572 -2.047 0.045; H 4.964 0.293 -1.460; H 3.537 -0.597 -2.012; H 3.472 1.165 -1.853; H 3.473 1.201 1.880; H 4.927 1.372 0.885; H 3.440 2.222 0.433; C -3.124 -2.218 1.542; C -1.643 -2.572 1.462; C -1.081 -2.804 2.860; C -1.448 -3.821 0.609; O -0.955 -1.512 0.869; H -3.704 -3.024 1.997; H -3.261 -1.314 2.139; H -3.518 -2.030 0.541; H -0.016 -3.034 2.802; H -1.206 -1.905 3.468; H -1.588 -3.631 3.362; H -0.386 -4.062 0.534; H -1.835 -3.651 -0.398; H -1.968 -4.681 1.035; C -2.180 3.451 -0.707; C -1.764 2.351 -1.678; C -0.891 2.934 -2.784; C -3.000 1.690 -2.278; O -1.030 1.391 -0.980; H -2.790 3.030 0.095; H -2.758 4.229 -1.209; H -1.295 3.912 -0.263; H -0.580 2.145 -3.471; H 0.005 3.386 -2.354; H -1.425 3.697 -3.355; H -2.705 0.894 -2.964; H -3.610 2.410 -2.829; H -3.611 1.252 -1.486"}}], "notes_on_the_results": {"remarks": ["The dimer is bridged by 2 OtBu."]}, "run_times": ["search over shapes, conformers and spins, with the learned potential OrbMol-v2, 2 runs (43 to 86 atoms): 322 to 1,893 s each on 4 vCPUs (AMD EPYC, Intel Xeon).", "PBE0-D3(BJ) relaxations and vibrations, in the DFT code (86 atoms): 249 s on one H200.", "single points in four functionals, with PBE0's charges and bond orders, in the DFT code (86 atoms): 94 s on one H200.", "PBE0-D3(BJ) relaxations and vibrations, in the DFT code (43 atoms): 1,068 s on 16 vCPUs (Intel Xeon).", "single points in four functionals, with PBE0's charges and bond orders, in the DFT code (43 atoms): 403 s on 16 vCPUs (AMD EPYC).", "PBE0 single points without and with spin–orbit coupling, in the DFT code (86 atoms): 105 s on 32 vCPUs (AMD EPYC).", "PBE0 single points without and with spin–orbit coupling, in the DFT code (43 atoms): 53 s on 16 vCPUs (AMD EPYC)."]}